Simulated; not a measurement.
{"formula": "RaMn2O3", "space_group": "Immm", "property": "Bader charges", "method": {"name": "r²SCAN+U (U = 1.7 eV on Mn), with Bader's analysis of the density", "program": "our DFT code", "known_error": "In our tests on over 100 crystals, our DFT code's and VASP's mean charges of an element differed by 0.01 e in the median, and by about 0.3 e at most, in perchlorates, where our DFT code's match a calculation with all the electrons."}, "notes": ["A Bader charge is not an oxidation state: in a salt it's usually smaller, and in an alloy it also counts how the atoms share the space.", "Our own script averages the atoms' charges, and gives any maximum of the density on a bond between two like atoms of a non-metal or metalloid to those atoms.", "The values leave out spin–orbit coupling.", "The remaining notes are on the crystal's structure and ground state.", "Nearly all the compounds of Ra from which the hull is built are copies of like elements' compounds, so a missing competing phase is likelier than usual.", "In our tests on oxides of divalent Mn or Ni, the gap in r²SCAN with a U was mostly too narrow, by up to 1.8 eV.", "r²SCAN+U can choose the wrong magnetic order, or give one to a crystal that really has none."], "caution": "The crystal's structure or ground state is in some doubt; see the notes after the results.", "structure": {"cell": {"a": 4.393, "b": 3.683, "c": 10.979}, "sites": [["Ra", "2a", 0, 0, 0], ["Mn", "4i", 0, 0, 0.3111], ["O", "2c", 0.5, 0.5, 0], ["O", "4j", 0.5, 0, 0.2876]], "relaxed_in": "r²SCAN+U (U = 1.7 eV on Mn)", "starting_structure": "a guess, made by putting other elements into another crystal's structure, with its cell estimated from like compounds, by learned potentials and a fit to DFT's volumes"}, "values": {"mean_charges_e": {"Ra": 1.54, "Mn": 1.43, "O": -1.47}, "mean_basin_volumes_Å3": {"Ra": 25.4, "Mn": 10.7, "O": 14.0}}, "ground_state": {"method": "r²SCAN+U", "program": "our DFT code", "energy_above_hull_meV_per_atom": 0, "magnetic_order": "antiferromagnetic"}, "notes_on_the_results": {"notes": ["The remaining notes are on the crystal's structure and ground state.", "In its magnetic order, a distortion strains the crystal by up to 0.3%, which is averaged out in the structure that is given."]}, "run_times": {"this_property": ["Our DFT code, r²SCAN+U single point with Bader charges (12 atoms, 200 k-points, spin-polarised): 11 s on 16 vCPUs (AMD EPYC)."]}}